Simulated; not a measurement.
{"formula": "CaNi2Si", "space_group": "P6_3/mmc", "property": "vacancy", "of": {"defect": "Ca vacancy", "charge": 0}, "method": {"name": "r²SCAN supercell, relaxed in a fixed cell", "program": "dft", "known_error": "In 25 pure metals the vacancy's energy was 0.3 eV from the measured one on average and up to 1.1 eV off; no alloy or metallic compound was checked, and of magnetic compounds only two oxides, whose O vacancies were 0.3 and 0.9 eV too high."}, "notes": ["It is in a supercell of 56 atoms that repeats every 10.5 Å.", "In the compound the chemical potential of Ca is at most its element's, and wherever it is lower, the vacancy costs less by as much."], "structure": {"cell": {"a": 3.958, "c": 9.859}, "sites": [["Ca", "2c", "1/3", "2/3", 0.25], ["Ni", "4f", "1/3", "2/3", 0.5385], ["Si", "2a", 0, 0, 0]], "relaxed_in": "r²SCAN", "starting_structure": "a measured one from the Crystallography Open Database"}, "values": {"formation_energy_with_its_atom_put_in_its_element_eV": 3.22, "the_same_with_no_atom_moved_eV": 3.34, "element_as": "fcc Ca (space group Fm-3m)", "change_of_net_moment_muB": 0.0}, "ground_state": {"method": "r²SCAN", "program": "dft", "energy_above_hull_meV_per_atom": 0, "magnetic_order": "none"}, "notes_on_the_results": {"notes": ["Relaxing moves the nearest atoms: 8 Ni by between 0.11 Å inwards and 0.04 Å outwards; 6 Si by 0.02 Å outwards.", "A learned potential (PET-OMat) gave DFT its first guess, and found no other low minimum by pushing the atoms around this vacancy."]}, "run_times": {"this_property": ["The learned potential PET-OMat, relaxations of a supercell with a vacancy (55 atoms, 1 defect position): 37 s on 16 vCPUs (Intel Xeon).", "r²SCAN relaxation in a fixed cell, 2 runs (3×3×3 k-mesh): 68 s (55 atoms, 3 steps) and 75 s (56 atoms, 4 steps) on 16 vCPUs (AMD EPYC).", "r²SCAN single point, 5 runs: from 82 s (8 atoms, 1,260 k-points) to 4.7 min (55 atoms, 180 k-points) on 16 vCPUs (AMD EPYC), summing to 12 min.", "r²SCAN single point (8 atoms, 189 k-points): 22 s on 4 vCPUs (AMD EPYC).", "Together these used 4.0 vCPU-hours.", "Its runs, timed or not, include those on the perfect crystal, but not any shared ones behind its element's energy."]}}